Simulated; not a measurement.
{"formula": "Pt2HfGa", "space_group": "Fm-3m", "property": "Bader charges", "method": {"name": "r²SCAN, with Bader's analysis of the density", "program": "our DFT code", "known_error": "In our tests on over 100 crystals, our DFT code's and VASP's mean charges of an element differed by 0.01 e in the median, and by about 0.3 e at most, in perchlorates, where our DFT code's match a calculation with all the electrons."}, "notes": ["A Bader charge is not an oxidation state: in a salt it's usually smaller, and in an alloy it also counts how the atoms share the space.", "Our own script averages the atoms' charges, and gives any maximum of the density on a bond between two like atoms of a non-metal or metalloid to those atoms.", "Electrons between the atoms, as in an electride, count as an atom's unless the density has a maximum there.", "The values leave out spin–orbit coupling."], "structure": {"cell": {"a": 6.425}, "sites": [["Pt", "8c", 0.25, 0.25, 0.25], ["Hf", "4a", 0, 0, 0], ["Ga", "4b", 0.5, 0.5, 0.5]], "relaxed_in": "r²SCAN", "starting_structure": "a guess, made by putting other elements into a known structure and scaling its cell"}, "values": {"mean_charges_e": {"Pt": -1.24, "Hf": 1.92, "Ga": 0.56}, "mean_basin_volumes_Å3": {"Pt": 20.8, "Hf": 12.0, "Ga": 12.6}}, "ground_state": {"method": "r²SCAN", "program": "our DFT code", "energy_above_hull_meV_per_atom": 174, "magnetic_order": "none"}, "notes_on_the_results": {"notes": ["The remaining notes are on the crystal's structure and ground state.", "The crystal lies 174 meV per atom above another structure of this formula, one from Alexandria in space group P6_3/mmc."]}, "run_times": {"this_property": ["Our DFT code, r²SCAN single point with Bader charges (4 atoms, 15×15×15 k-mesh): 11 s on 4 vCPUs (AMD EPYC)."]}}